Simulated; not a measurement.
{"formula": "V4RuRh4", "space_group": "I4/mmm", "property": "orbital make-up of the electronic states", "method": {"name": "r²SCAN, with Löwdin's projections of the states", "program": "our DFT code", "known_error": "In our tests on 61 crystals, our DFT code and VASP agreed within 0.05 eV on a centre and 1 point on a share nine times in ten, but another choice of orbitals often changes a share by 10 to 60% of itself, and typically moves a centre by 0.1 eV, or by 0.3 for an early metal's d and 0.7 for a metal's p."}, "notes": ["Our DFT code projects the states on free atoms' orbitals, made orthogonal by Löwdin's method, and our own script averages over energy, so counts and shares are approximate.", "A shell's centre is the mean energy of the middle 80% of its filled states, over all its element's atoms, and its marks are the means around their 10% and 90% points. Its count includes its share of the bonds, so a formally empty shell has one too.", "Energies are from the Fermi level, and states are counted down to −12 eV, or −17 for V 3d. A shell may have gaps between its marks, so its centre is a mean and needn't be a level. Weight in a distant band can pull a mark far out, and the centre too.", "Densities of states are of both spins, and are converged to about 5%, except beside narrow peaks and in dips. Those at the Fermi level are averaged over about 0.1 eV, so beside a steep edge they take in its tail.", "The rest of the states lies in shells that aren't named, such as most elements' outer s, or in no orbital, as between the atoms. Most metals' empty p shells aren't projected on, so their neighbours' counts and shares take in part of that weight."], "caution": "The crystal's structure or ground state is in some doubt; see the notes after the results.", "values": {"filled_shells": {"V 3d": {"electrons_per_atom": 3.8, "centre_eV": -2.13, "lower_mark_eV": -4.7, "upper_mark_eV": -0.5}, "Ru 4d": {"electrons_per_atom": 7.3, "centre_eV": -3.09, "lower_mark_eV": -5.3, "upper_mark_eV": -1.0}, "Rh 4d": {"electrons_per_atom": 8.2, "centre_eV": -3.36, "lower_mark_eV": -5.3, "upper_mark_eV": -1.2}}, "states_at_the_fermi_level_per_eV_per_atom": 0.88, "mean_states_per_eV_per_atom_in_ranges_from_the_fermi_level": {"−1.5 to 0 eV": 1.02, "−0.3 to 0 eV": 0.58, "0 to 0.3 eV": 1.2, "0 to 1.5 eV": 1.29}, "shares_at_the_fermi_level_percent": {"V 3d": 65, "Rh 4d": 22, "Ru 4d": 6, "the rest": 7}, "states_at_the_fermi_level_per_eV_per_atom_of_its_element": {"V 3d": 1.28, "Ru 4d": 0.46, "Rh 4d": 0.44}}, "structure": {"cell": {"a": 7.947, "c": 3.88}, "sites": [["V", "8i", 0.318, 0, 0], ["Ru", "2a", 0, 0, 0], ["Rh", "8h", 0.3316, 0.3316, 0]], "relaxed_in": "r²SCAN", "starting_structure": "a calculated one from the Alexandria database"}, "ground_state": {"method": "r²SCAN", "program": "our DFT code", "energy_above_hull_meV_per_atom": 89, "magnetic_order": "antiferromagnetic", "kind_of_order_is_decided_in_this_method": false}, "notes_on_the_results": {"notes": ["Within 1.5 eV of the Fermi level the density of states, per eV and atom and averaged over about 0.1 eV, is highest (1.67) at −1.35 eV. Within 1.5 eV of the Fermi level it is lowest (0.47) at −0.25 eV.", "The remaining notes are on the crystal's structure and ground state.", "The magnetic order is undecided, since the lowest states are too close to rank with confidence. DFT often gives a metal weak moments that the real one lacks, so this one's may not be real.", "In its magnetic order, a distortion strains the crystal by up to 0.5%, which is averaged out in the structure that is given."]}, "run_times": {"this_property": ["Our DFT code, r²SCAN single point with density of states (18 atoms, 400 k-points, 1,944-point k-mesh for the density of states, spin-polarised): 97 s on 16 vCPUs (AMD EPYC)."]}}